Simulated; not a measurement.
{"formula": "Ti2VPd", "space_group": "P4/mmm", "property": "phonon-limited electrical resistivity", "method": {"name": "An attempt at harmonic phonons and their coupling to each spin's electrons by linear response in PBEsol, without spin–orbit coupling", "program": "dft", "known_error": "It leaves out magnons and disorder of the spins, and in our tests it gave 0.24 to 0.79 times the measured resistivities of seven magnets that are ordered at 300 K, and Fe's current a polarisation of 21%, against 77% measured in a film (arXiv:2412.20531)."}, "notes": ["It's in PBEsol since we don't run r²SCAN's linear response on magnets.", "The remaining notes are on the crystal's structure and ground state.", "A non-collinear magnetic order, of which none was calculated, may be lower.", "r²SCAN can give a metal moments that are too large, or that the real one lacks, and can choose the wrong order."], "caution": "The crystal's structure or ground state is in some doubt; see the notes after the results.", "structure": {"cell": {"a": 3.129, "c": 6.278}, "sites": [["Ti", "2g", 0, 0, 0.2406], ["V", "1c", 0.5, 0.5, 0], ["Pd", "1d", 0.5, 0.5, 0.5]], "relaxed_in": "r²SCAN", "starting_structure": "a calculated one from the Open Quantum Materials Database"}, "values": {"resistivity_300K_microohm_cm": null}, "ground_state": {"method": "r²SCAN", "program": "dft", "energy_above_hull_meV_per_atom": 0, "magnetic_order": "antiferromagnetic"}, "notes_on_the_results": {"notes": ["No value is given. PBEsol loses its moments, so the response would be of another state than the ground state's. Either state may be the real one.", "The remaining notes are on the crystal's structure and ground state.", "In its magnetic order, a distortion strains the crystal by up to 0.2% and shifts atoms by up to 0.04 Å, which is averaged out in the structure that is given."]}, "run_times": {"this_property": ["PBEsol single point (16 atoms, 36 k-points, spin-polarised): 20 s on 4 vCPUs (Intel Xeon).", "PBEsol single point (16 atoms, 360 k-points, spin-polarised): 31 s on 16 vCPUs (Intel Xeon).", "PBEsol relaxation, 2 runs (16 atoms): 22 s (144 k-points, 6 steps) and 22 s (360 k-points, 4 steps) on 16 vCPUs (Intel Xeon).", "Together these used 21 vCPU-minutes."]}}